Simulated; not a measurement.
{"formula": "InAs", "space_group": "F-43m", "property": "point defect", "of": {"defect": "S on As's site"}, "method": {"name": "r²SCAN+rVV10 supercell at one k-point, searched from several starting structures in PBEsol, corrected for its size, and set against HSE06's band edges, with the energies of the states that are stable or nearly so from a larger supercell of 128 atoms", "program": "VASP 6.6.1, with our DFT code for the band edges and the permittivity, and pydefect 0.10.1 for the correction", "known_error": "Twenty donors' levels were 0.15 eV from measured ones on average, but the seven deeper than 0.1 eV were 0.4 off and the worst 1.4; formation energies were 0.5 eV off for Schottky and Frenkel pairs, nearly all in halides, and a like calculation of neutral oxygen vacancies was 0.8 eV off; those tests had no larger supercell. This method failed a later check on impurities in Ge, which was that check's only host with a gap under 1 eV. It missed 7 of 21 measured levels, and we allowed at most a fifth. With each missed one put at a band edge, it was off by 24% of the gap on average, and a guess of mid-gap by 23%. That leaves out 9 more, which it hadn't settled or hadn't been run for."}, "notes": ["Charges from +1 to −1 were calculated, in a supercell of 54 atoms whose images lie 12.9 Å apart. There, at one mean-value k-point, away from Γ, VASP relaxed nine defect structures with PBEsol, and then, with r²SCAN+rVV10, the best at each charge that the defect held. A relaxation stops, often at its first step in the second functional, once it is predicted to gain under 4 meV more in the first or 8 meV in the second, and that gain is counted. One that runs out of steps may have up to 50 meV left. The size correction (after Kumagai and Oba) uses a static permittivity of 14.9, from our DFT code's perturbation theory with r²SCAN. That functional gives this crystal a direct gap of only 0.15 eV, so the permittivity is a rough one, from a coarse k-mesh that avoids the points of high symmetry."], "caution": "Some of these results are doubtful; see the notes after them.", "values": {"host_band_gap_eV": 0.43, "stable_charges": [1, 0], "further_charges_may_be_stable": true, "transition_levels": [{"charges": "+1/0", "above_valence_band_eV": 0.42, "below_conduction_band_eV": 0.0, "kind": "shallow donor"}], "formation_energy_with_fermi_level_at_valence_band_top_eV": {"+1": -0.34, "0": 0.08}, "formation_energy_with_fermi_level_in_mid_gap_eV": -0.13, "growth_for_these_energies": {"favours_the_defect": "most", "chemical_potentials_from_elements_at_0_K_eV": {"S": -1.41, "As": -0.72}, "in_equilibrium_with": ["solid InS from the Materials Project"]}}, "structure": {"cell": {"a": 6.082}, "sites": [["In", "4a", 0, 0, 0], ["As", "4c", 0.25, 0.25, 0.25]], "relaxed_in": "r²SCAN+rVV10", "starting_structure": "a measured one from the Crystallography Open Database"}, "ground_state": {"method": "r²SCAN+rVV10", "program": "our DFT code", "energy_above_hull_meV_per_atom": 0, "magnetic_order": "none"}, "notes_on_the_results": {"notes": ["Aligned by the mean electrostatic potential, HSE06's valence-band top lies 0.14 eV below r²SCAN+rVV10's, and its conduction-band bottom 0.16 eV above r²SCAN+rVV10's, whose gap is 0.13 eV with the supercell's settings. Unless it is said below, a deep level stays put while those edges move, so its depth changes by that edge's shift.", "With r²SCAN+rVV10, VASP also relaxed the states that are stable or nearly so in a larger supercell, of 128 atoms whose images lie 17.2 Å apart, and corrected them likewise. That changed their energies by −0.02 eV at +1. The results include those changes, while the structures and any other state's energy are the first cell's. Counting from the valence-band top, the first cell alone gave (+1/0) shallow, under 0.01 eV from the conduction-band bottom by a hydrogen-like model.", "The level (+1/0) is shallow: no deeper state of its electron was found by a search that began in PBEsol, and a hydrogen-like model with a calculated band mass of 0.046 free-electron masses binds it by under 0.01 eV.", "At a charge of +1, it has 4 In at 2.64 to 2.69 Å, where As had 4 In at 2.63 Å.", "At a charge of −1 the extra electrons spread widely from each of the search's usual starting structures that settled in PBEsol, whose conduction band lies too low. So three distorted starting structures were relaxed again at a k-point where that band lies 0.63 eV higher. The lowest structure that kept those electrons localised wasn't the best at that charge back at the usual k-point. A DX centre isn't ruled out.", "With the Fermi level at the valence-band top, the formation energy is 2.88 eV at a charge of −1. By these runs that charge is never stable, and in a larger cell the defect may not keep it.", "With the Fermi level less than 0.34 eV above the valence-band top its energy is below zero, so it would form until it had pushed the Fermi level back.", "With so narrow a gap in r²SCAN the bands are far from parabolic, so the band mass is rough, and so is a shallow level's depth. Only the nearest neighbours are listed, so longer bonds may be left out.", "The functionals r²SCAN+rVV10, HSE06 and DD-RSH-CAM agree that this defect can turn positive (a donor level), and that it is stable at a charge of +1 and 0. A level counts here however deep it is, and needn't dope the crystal. Further charges may be stable in each. The one level that can be compared is (+1/0): r²SCAN+rVV10, HSE06 and DD-RSH-CAM make it shallow by the same hydrogen-like model, and differ by 2% of the gap. These results aren't independent: each hybrid starts from r²SCAN+rVV10's structures and spins and tries no other charge, and r²SCAN+rVV10 takes HSE06's band edges.", "The remaining notes are on the crystal's structure and ground state.", "In r²SCAN+rVV10, a gap as narrow as this crystal's is often half the real one, or less."]}, "run_times": {"this_property": ["Our DFT code, r²SCAN single point, 2 runs (2 atoms): 2 s (6×6×6 k-mesh) and 6 s (9×9×9 k-mesh) on 4 vCPUs (AMD EPYC 9R45).", "Our DFT code, r²SCAN single point with band energies, 4 runs (2 atoms, 7×7×7 k-mesh): from 3 s (bands at 2 k-points) to 5 s (bands at 4 k-points) on 4 vCPUs, summing to 16 s.", "Our DFT code, HSE06 single point with band energies, 2 runs (2 atoms, 7×7×7 k-mesh): 5 s (bands at 1 k-point) and 17 s (bands at 2 k-points) on 16 vCPUs (AMD EPYC).", "Our DFT code, r²SCAN DFPT permittivity and Born charges with their ground state (2 atoms, 5×5×5 k-mesh): 16 s on 4 vCPUs (Intel Xeon Platinum 8488C).", "Our DFT code, r²SCAN DFPT Γ-point phonons with their ground state (2 atoms, 5×5×5 k-mesh): 31 s on 4 vCPUs (Intel Xeon Platinum 8259CL).", "pydefect, finite-size charge corrections, 12 runs: 2 to 4 s each on 4 vCPUs, summing to 30 s.", "Its runs, timed or not, include those on the perfect crystal, and any on an element, but not those behind its hull of competing phases."]}}